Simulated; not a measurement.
{"formula": "KAlSiO4", "space_group": "P6_3", "property": "dielectric response", "method": {"name": "r²SCAN perturbation theory, at 0 K", "program": "dft", "known_error": "In our tests against measurements, in r²SCAN, electronic permittivities of main-group and closed-shell compounds were typically 4% too high (65 crystals), and static ones under 20 were 4% off (85, mostly measured at room temperature)."}, "notes": ["The indices and the reflectance, at normal incidence, hold well below the gap and above the vibrations, and the polarisability is by Clausius and Mossotti's relation. A single permittivity is a mean over directions, and the single index and the reflectance follow from the mean electronic permittivity. The principal indices are listed lowest first, and the birefringence is their spread.", "Tensors have x along a and y in the plane of a and b, and a Born tensor is that of the atom at its site's listed position, with a row for each direction of the field. An element's sites are numbered in the structure's order.", "The listed frequencies are harmonic, at Γ and transverse, with each degenerate set given once. Stability away from Γ wasn't calculated.", "The static permittivity is for a cell that keeps its shape, so it leaves out any part from a piezoelectric strain.", "The remaining notes are on the crystal's structure and ground state.", "The gap in r²SCAN is typically 20 to 30% too narrow, by our tests."], "structure": {"cell": {"a": 5.147, "c": 8.777}, "sites": [["K", "2a", 0, 0, 0], ["Al", "2b", "1/3", "2/3", 0.1929], ["Si", "2b", "1/3", "2/3", 0.8108], ["O", "2b", "1/3", "2/3", 0.9951], ["O", "6c", 0.0149, 0.6239, 0.7527]], "relaxed_in": "r²SCAN", "starting_structure": "a calculated one from the Materials Project"}, "values": {"static_permittivity": 5.99, "electronic_permittivity": 2.36, "ionic_permittivity": 3.63, "refractive_index": 1.54, "principal_refractive_indices": [1.533, 1.537, 1.537], "birefringence": 0.004, "reflectance_below_the_gap": 0.045, "electronic_polarisability_Å3_per_formula_unit": 7.49, "static_permittivity_tensor": [[5.78, 0, 0], [0, 5.78, 0], [0, 0, 6.41]], "electronic_permittivity_tensor": [[2.36, 0, 0], [0, 2.36, 0], [0, 0, 2.35]], "born_charges_e": [{"site": "K", "mean": 1.18, "tensor": [[1.15, -0.01, 0], [0.01, 1.15, 0], [0, 0, 1.23]]}, {"site": "Al", "mean": 2.68, "tensor": [[2.68, 0.18, 0], [-0.18, 2.68, 0], [0, 0, 2.68]]}, {"site": "Si", "mean": 3.07, "tensor": [[3.07, -0.16, 0], [0.16, 3.07, 0], [0, 0, 3.07]]}, {"site": "O1", "mean": -1.78, "tensor": [[-1.25, 0, 0], [0, -1.25, 0], [0, 0, -2.84]]}, {"site": "O2", "mean": -1.71, "tensor": [[-2.23, -0.4, -0.38], [-0.39, -1.54, -0.18], [-0.44, -0.21, -1.38]]}], "infrared_active_frequencies_cm-1": [71, 113, 133, 345, 373, 431, 446, 648, 689, 969, 986, 1041], "permittivity_that_each_adds": [0.24, 0.83, 1.09, 0.02, 0.11, 0.33, 0.39, 0.0, 0.13, 0.1, 0.31, 0.08], "other_optical_frequencies_cm-1": [58, 115, 138, 229, 275, 314, 333, 445, 452, 624, 691, 986, 1020, 1118], "highest_polar_longitudinal_frequency_cm-1": 1129}, "measured": ["The measured refractive index is 1.542, for light polarised in the basal plane, on hydrothermally grown crystals (Kopp et al., American Mineralogist, 1961).", "An index that is measured with visible or near-infrared light lies above its long-wavelength limit, and the more so the nearer the light is to the gap.", "Measured: refractive index 1.542 (kalsilite, at 589 nm).", "Measured: refractive index 1.54 (kalsilite, at 589 nm, single listed value).", "Measured: size of the birefringence 0.005 (kalsilite, at 589 nm)."], "ground_state": {"method": "r²SCAN", "program": "dft", "energy_above_hull_meV_per_atom": 0, "magnetic_order": "none"}, "notes_on_the_results": {"notes": ["Of the 3.63 that the ions add to the mean permittivity, 1.09 comes from the vibration at 133 cm⁻¹ (kinetic energy 74% K and 16% O), 0.83 from that at 113 cm⁻¹ (75% K and 15% O) and 0.39 from that at 446 cm⁻¹ (55% O, 27% Al and 18% Si). The lowest vibration that adds 0.1 or more is at 71 cm⁻¹ (99% O), and adds 0.24. The polar vibrations' mean frequency, weighted by what each adds and taken over inverse squares, is 143 cm⁻¹.", "The lowest optical vibration's kinetic energy is 70% O, 15% Si and 14% Al, and the highest one's 75% O and 22% Si."]}, "run_times": {"this_property": ["r²SCAN DFPT Γ-point phonons, permittivity and Born charges with their ground state (14 atoms, 75 k-points, further k-points of its own for the field's response): 18 s on 16 vCPUs (AMD EPYC)."]}}